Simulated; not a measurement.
{"film": "amorphous In–Ga oxide (In:Ga = 1:2)", "defect": "one added F", "series": "Added F atoms in amorphous In–Ga oxide (In:Ga = 1:2), from site to site", "method": "Plane-wave PAW DFT in our DFT code, at the one k-point (¼, ¼, ¼) and at the film's own fixed lattice. r²SCAN found the structures, with the middle of a smooth cutoff at 330 eV in the searches and then at 540 eV. HSE06, DD-PBE0 and HISS are single points at those structures, at 510 eV. DD-PBE0 has 1/ε∞ = 0.284 of exact exchange, by the film's calculated ε∞, and HISS is a double range-separated hybrid. An even number of electrons was relaxed without spin, and then tested for a lower magnetic state in r²SCAN, but not in the hybrids. \"HSE06, relaxed\" is no single point, but has each structure converged again in HSE06. At each charge DFT relaxed starting structures about the site. Where a first round of those gave a form of the wanted sort, with an even number of electrons, a learned potential proposed more. The lowest form of that sort was taken, which needn't be the lowest in the cell. Where hops were searched, it then settled, step by step, into any lower minimum that it reaches with its charge kept, either over less than 0.2 eV or, if that minimum is no hop away, by a way no higher than its lowest hop. The film wasn't annealed about it. Only the ion F⁻ was searched, between the film's atoms or in the place of an O that it pushes out. The first starts lay within about 3.5 Å of the chosen O, and were followed wherever they relaxed to. A formation energy has the Fermi level at the same method's conduction edge, counts F from ½F₂ at rest, and has Kumagai and Oba's correction for a charge's images. The edges are from a 2×2×2 mesh through Γ. Electrons that spread over more than a quarter of the atoms are the band's, and give no value. Atoms' charges and spins, lengths and harmonic wavenumbers are r²SCAN's, the last with all but the defect's own atoms held. A free energy adds the ideal gases, those atoms' modes and an O₂'s spin states, less the chosen O's three modes for each O of the film that those atoms include or replace, and no other change in the film's vibrations or edges. To see whether the glass itself had relaxed, each of r²SCAN's forms was undone and relaxed, which can miss a gain. A form one hop away wasn't, and may include one. It's the end of a hop that was recorded, and others may end lower. In, Ga and Zn count as bonded to O, F or N within 2.65, 2.35 and 2.5 Å, and to Cl within 0.35 more. Two anions are bonded within 2.1 Å, or 2.3 with Cl. A metal's count of O leaves out an added O₂. Its bond to O is broken or made if it passes that length by 0.15 Å on both sides. Coordinates are in Å from the middle of the defect's anions, or from the O that has most of a lone hole, as are a form's distances to the chosen site and to other forms. The film's change leaves out any atom that is added or taken out, with its bonds.", "film's_making": "The film is modelled by 8 cubic, periodic and stoichiometric cells of 180 atoms, with no surface and no hydrogen of their own. A learned potential cooled each from a melt, at 10 K/ps from 1,900 to 700 K, at no pressure. r²SCAN relaxed the cells to zero pressure, though a cube keeps a shear stress of about 1 GPa, and aged them: it put a vacancy (neutral, and +2) or a proton at each O, or a hydride beside each metal atom, relaxed, undid that and relaxed again, and kept any form that was over 0.04 eV lower with no O–O or metal–metal bond. A wider search can still find lower ones. A sputtered or ALD film isn't made so, and its structure may differ.", "known_errors": "At 30 sites of ten such defects in three compositions, r²SCAN's search was repeated with up to twice the starts and other random shakes. Of their 55 forms, 51 kept their energy within 0.05 eV. The other four differed by 0.3 to 0.5 eV (20 to 35% of r²SCAN's mean gap), two each way, so a search can miss a lower form. In cells four times as large, relaxed again in r²SCAN at the lower cutoff and with no new search, 55 formation energies moved by 0.13 eV, and 39 levels by 0.12 (root mean squares; both about 9% of that gap). Those of charged added O, of two holes and of two trapped electrons moved by up to 0.5. At the same structures, 16 r²SCAN levels differed in VASP by 0.04 eV, and 47 formation energies by 0.08 (root mean squares; 3 and 6% of that gap).", "lab_check": "No energy or level of this defect in an amorphous film was compared with a measurement, so those and their trends with composition are unchecked. In crystals, the enthalpies of making ZnF₂ and GaF₃ from their metals' oxides and F₂, with O₂ given off, were compared with measured ones, at 298 K and with r²SCAN's harmonic modes. HSE06's were 2.5% off (0.05 eV for each F; a root mean square), within our bar of 0.2 eV, r²SCAN's and DD-PBE0's 3%, and HISS's 6%. HSE06's gap of amorphous InGaZnO₄ is 21% under measured ones, and DD-PBE0's and HISS's are 8 to 9% over.", "cell": {"atoms": "In24 Ga48 O108", "side_Å": 12.97, "film's_density_g/cm³": 5.82}, "site": "cell 3, site 164, an O that was chosen at random, apart from its cell's others", "cell's_gap_eV": {"r²SCAN": 1.88, "HSE06": 2.96, "DD-PBE0": 3.99, "HISS": 3.95, "HSE06, relaxed": 3.03}, "calculated_static_permittivity_in_the_correction": 12.8, "charges": [{"charge": "−1", "starting_structures": "45", "it_is": "a fluoride ion", "its_anions": [{"atom": "F", "its_metals_(and_how_many_O_each_has)": "In at 2.11 Å (5 O), Ga at 2.12 Å (4 O), In at 2.46 Å (5 O)", "Bader_charge_e": -0.81}], "from_the_chosen_site_Å": 4.03, "film's_change": {"furthest_move": "O by 0.52 Å", "move_over_0.5_Å": "1 O"}, "atoms_within_3.5_Å_xyz": "F 0.00 0.00 0.00; In -1.17 -1.36 1.11; Ga -1.26 1.35 -1.04; Ga 1.28 0.07 2.10; In 1.75 1.37 -1.07; O 0.03 1.02 -2.32; O -0.72 2.49 0.31; O 2.39 0.73 0.84; O -0.51 0.30 2.57; O -1.20 -2.33 -0.75; O 0.92 -1.73 1.95; O -2.60 0.11 -1.00; O 2.19 -0.52 -1.92; Ga -2.20 -1.43 -2.02; Ga 0.73 -0.76 -3.18; In -1.09 2.30 2.39", "its_own_atoms'_wavenumbers_cm⁻¹": [423, 280, 245], "formation_energy_eV": {"r²SCAN": -3.27, "HSE06": -3.2, "DD-PBE0": -3.7, "HISS": -3.88, "HSE06, relaxed": -3.23}, "of_which_the_images'_correction_in_r²SCAN_eV": 0.11, "to_add_for_a_free_energy_eV": {"against": "1 bar of F₂", "100 °C": 0.34, "250 °C": 0.46}}], "note_on_the_runs": "A run of rough relaxations has up to four, with the time of all and the steps of the longest.", "run_times": ["rough r²SCAN relaxations of a search, in our DFT code, 13 runs (180 to 181 atoms): 163 to 1,336 s each on 4 vCPUs (AMD EPYC, Intel Xeon).", "relaxations with a learned potential, and not DFT (181 atoms): 7 s on one shared H100.", "r²SCAN relaxation and single point, in our DFT code, 2 runs (180 to 181 atoms): 154 to 468 s each on 8 vCPUs (AMD EPYC, Intel Xeon).", "single points in HSE06, DD-PBE0, HISS, with the search for lower states, in our DFT code (181 atoms): 54 s on one H100.", "HSE06 relaxation and single point, in our DFT code (181 atoms): 24 s on one H100.", "r²SCAN force constants by finite differences, in our DFT code, 2 runs (180 to 181 atoms): 252 to 387 s each on 8 vCPUs (AMD EPYC, Intel Xeon).", "the molecule F₂ in each method, with its modes, in our DFT code (2 atoms): 392 s on 8 vCPUs (Intel Xeon).", "rough r²SCAN relaxations of a search, in our DFT code (180 atoms): 57 s on 8 vCPUs (AMD EPYC).", "single points in HSE06, DD-PBE0, HISS, with the search for lower states, in our DFT code (180 atoms): 37 s on one H200.", "HSE06 relaxation and single point, in our DFT code (180 atoms): 19 s on one H200.", "single points in r²SCAN, HSE06, DD-PBE0, HISS, with the search for lower states, in our DFT code (180 atoms): 122 s on one H200.", "single points in HSE06, with the search for lower states, in our DFT code (180 atoms): 35 s on one H200."]}